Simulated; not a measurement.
{"formula": "BaCuSi2", "space_group": "Pmmn", "property": "plasma frequency and Fermi velocity", "method": {"name": "r²SCAN", "program": "The DFT code and BoltzTraP2 26.3.1", "known_error": "In our tests on 28 metals, its plasma frequencies missed the measured ones by 13% in the median and were mostly too high, most of all in the magnets Fe and FeSn, at 1.7 and 2.6 times the measured."}, "notes": ["BoltzTraP2 interpolated the bands from 1307 irreducible k-points. The sums over the Fermi surface are at 300 K, without spin–orbit coupling. The plasma frequency is Drude's, unscreened. All electrons are taken to have one mean free path λ, which isn't calculated. Correlations that make electrons heavier are left out."], "values": {"plasma_frequency_eV": 3.66, "rms_fermi_velocity_1e5_m_per_s": 6.02, "resistivity_times_mean_free_path_1e-16_ohm_m2": 23.8, "lowest_plasma_frequency_eV": 0.87, "highest_plasma_frequency_eV": 4.51, "resistivity_times_mean_free_path_along_best_axis_1e-16_ohm_m2": 16.0, "resistivity_times_mean_free_path_along_worst_axis_1e-16_ohm_m2": 286}, "structure": {"origin_choice": 2, "cell": {"a": 4.065, "b": 6.55, "c": 6.552}, "sites": [["Ba", "2a", 0.25, 0.25, 0.1238], ["Cu", "2b", 0.25, 0.75, 0.4203], ["Si", "4e", 0.25, 0.0598, 0.6365]], "relaxed_in": "r²SCAN", "starting_structure": "a calculated one from the Alexandria database"}, "ground_state": {"method": "r²SCAN", "program": "dft", "energy_above_hull_meV_per_atom": 70, "magnetic_order": "none"}, "notes_on_the_results": {"notes": ["The plasma frequency is 4.51 eV along b, 4.37 along a and 0.87 along c, with a root mean square of 3.66. On their own k-mesh, these sums have 0.31 states per eV and atom at the Fermi level.", "The resistivity times λ is 16.0 × 10⁻¹⁶ Ω m² along b, 16.7 along a and 286 along c, with a harmonic mean of 23.8."]}, "run_times": {"this_property": ["r²SCAN single point with band energies (8 atoms, 250 k-points, bands at 81 k-points): 9 s on 4 vCPUs (AMD EPYC).", "r²SCAN single point with band energies, 6 runs (8 atoms, 250 k-points): from 7 s (bands at 320 k-points) to 25 s (bands at 1,307 k-points) on 16 vCPUs (AMD EPYC), summing to 78 s.", "BoltzTraP2, band interpolation and Boltzmann transport, 4 runs (8 atoms, 4 bands): from 4 s (81 irreducible k-points) to 12 s (1,307 irreducible k-points) on 4 vCPUs (AMD EPYC), summing to 24 s.", "Together these used 23 vCPU-minutes."]}}